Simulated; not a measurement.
{"series": "XPS lines: the dangling bonds of one stack, in a stack of nitrided SiO₂ on 4H-SiC(11-20)", "what_changes": "its site. The atom with the hole differs too, as each member says", "about": "These values are gathered from the members' own records, and the series may have further members that aren't given here. A pair of members is compared in the methods that have both. The methods disagree on it if two put it in opposite orders, each by more than any stated margin, and it's otherwise too close to tell if one is within that margin. Signs are counted likewise. A percentage is null where the mean size is within the margin. Agreement between methods doesn't show that they're right.", "quantities": [{"quantity": "the change that the defect makes in an atom's C 1s binding energy, in eV, with the defect in charge −1", "methods_and_checks": ["XPS binding energies by ΔSCF in VASP 6.6.1, with plane waves to 420 eV and PAW potentials, in the screened hybrid HSE06, the meta-GGA r²SCAN and the GGA PBEsol, each self-consistent. A binding energy is the total energy with one core electron taken from one atom, less the ground state's, with the atoms held. The valence electrons relax about the hole. The hole is spherical and has no spin, and the other core electrons are frozen, so there are no multiplets, spin–orbit splittings, satellites or widths. The structures were relaxed beforehand in our DFT code's HSE06. The runs have the one k-point (¼, ¼, ¼). The electron leaves the cell, and the hole's periodic images are removed by this study's own solution of Komsa and Pasquarello's model, with the layers' calculated optical permittivities. That leaves a lone hole at its nearest interface, with the thick layer on each side going on for ever, and with any layer of under 8.5 Å between them as it is. No layer has free carriers. The defect has the lowest form that a search found near its site, from starts that were built by rule or proposed by learned potentials. It's named as it was built, and its bonds show what it became. Only a few of the added and near atoms have a hole. Most near ones were picked for a bond to an added atom or for the largest change of their potential in our DFT code, so they aren't typical. Each charge has the spin that a search for lower electronic states found in our DFT code, and keeps it with the hole. Of the charges that stayed at the defect, those given are up to three that HSE06 has lowest as the Fermi level crosses the gap of 4H-SiC, with the one at its top, and the neutral one of a bare O vacancy. None under −4 was tried, and those over +4 only for some impurities and added protons. The defect's own images are removed by that model too, with static permittivities, and its cell is lined up with the clean stack at the far atoms. Each binding energy is calculated as a difference from the same line in a gas, and put on an absolute scale by the measured C 1s at 290.91 eV in CH₄ (as given in Huang, J. Chem. Theory Comput., 20, 7990, 2024). A shift uses no measured value. The valence edge of 4H-SiC is its bulk's, at the layer's middle in the clean stack, in each functional's own bands, and a crystal's includes spin–orbit coupling. Its distance from this cell's last filled level is our DFT code's, with r²SCAN's for PBEsol. A measurement from the Fermi level is higher by that level's height over the edge. Against measurements, this study's HSE06 values (r²SCAN's at metals) were off on average by 0.32 eV (28.4%) in 55 shifts of atoms at interfaces or defects (with the right sign in 50 of the 51 of 0.3 eV or more), 0.33 eV (12.1%) in 16 shifts between layers (with the right sign in 16 of the 16 of 0.3 eV or more) and 0.42 eV (42% of a typical shift of 1 eV) in 38 lines counted from another element's or from a metal's Fermi level. Our marks are 25% with nine right signs in ten for each of the first two groups, and 0.5 eV for the third. By those, the first misses. Without GeO₂'s values, whose miss led us to change Ge's PAW file, the first group was 0.29 eV (26.6%) off, and the first misses. 49 more measured values have no calculated one. A measured peak's assignment to a bonding is itself often inferred, and some were measured on another shell, as Ga's and Ge's 3d. As a test of the frozen core, HSE06's shifts between gas molecules were set against all-electron ΔSCF in PySCF: C 1s was, on average over 6 shifts, 0.09 eV (2%) off, mostly too large. Each value is one atom's, in one small model, and atoms of one bonding differ by a few tenths of an eV in a glass. The core is frozen but for the hole."], "members": [{"member": "a dangling bond on C, backed by three Si (built at H161), 0.7 Å into the 4H-SiC from interface 1: C154, 0.0 Å from the defect's centre, with bonds to three Si", "HSE06": -2.51, "r²SCAN": -2.49, "PBEsol": -2.28}, {"member": "a dangling bond on C, backed by three Si (built at H163), 0.7 Å into the 4H-SiC from interface 2: C14, 0.0 Å from the defect's centre, with bonds to three Si", "HSE06": -2.51, "r²SCAN": -2.5, "PBEsol": -2.29}], "agreement": {"margin": 0.1, "all methods": {"on_each_member's_sign": {"agree": 2, "disagree": 0}, "on_each_pair's_order": {"agree": 0, "disagree": 0, "too_close_to_tell": 1}}, "r²SCAN against HSE06": {"on_each_member's_sign": {"agree": 2, "disagree": 0}, "on_each_pair's_order": {"agree": 0, "disagree": 0, "too_close_to_tell": 1}, "mean_difference": 0.015, "mean_absolute_difference_as_percent_of_the_mean_size": 0.6, "mean_absolute_difference_in_changes_between_members_as_percent_of_their_mean_size": null}, "PBEsol against HSE06": {"on_each_member's_sign": {"agree": 2, "disagree": 0}, "on_each_pair's_order": {"agree": 0, "disagree": 0, "too_close_to_tell": 1}, "mean_difference": 0.225, "mean_absolute_difference_as_percent_of_the_mean_size": 9.0, "mean_absolute_difference_in_changes_between_members_as_percent_of_their_mean_size": null}}}, {"quantity": "the change that the defect makes in an atom's Si 2p binding energy, in eV, with the defect in charge −1", "methods_and_checks": ["XPS binding energies by ΔSCF in VASP 6.6.1, with plane waves to 420 eV and PAW potentials, in the screened hybrid HSE06, the meta-GGA r²SCAN and the GGA PBEsol, each self-consistent. A binding energy is the total energy with one core electron taken from one atom, less the ground state's, with the atoms held. The valence electrons relax about the hole. The hole is spherical and has no spin, and the other core electrons are frozen, so there are no multiplets, spin–orbit splittings, satellites or widths. The structures were relaxed beforehand in our DFT code's HSE06. The runs have the one k-point (¼, ¼, ¼). The electron leaves the cell, and the hole's periodic images are removed by this study's own solution of Komsa and Pasquarello's model, with the layers' calculated optical permittivities. That leaves a lone hole at its nearest interface, with the thick layer on each side going on for ever, and with any layer of under 8.5 Å between them as it is. No layer has free carriers. The defect has the lowest form that a search found near its site, from starts that were built by rule or proposed by learned potentials. It's named as it was built, and its bonds show what it became. Only a few of the added and near atoms have a hole. Most near ones were picked for a bond to an added atom or for the largest change of their potential in our DFT code, so they aren't typical. Each charge has the spin that a search for lower electronic states found in our DFT code, and keeps it with the hole. Of the charges that stayed at the defect, those given are up to three that HSE06 has lowest as the Fermi level crosses the gap of 4H-SiC, with the one at its top, and the neutral one of a bare O vacancy. None under −4 was tried, and those over +4 only for some impurities and added protons. The defect's own images are removed by that model too, with static permittivities, and its cell is lined up with the clean stack at the far atoms. Each binding energy is calculated as a difference from the same line in a gas, and put on an absolute scale by the measured Si 2p at 107.3 eV in SiH₄ (as given in Ozaki, arXiv:1607.05544, 2016). A shift uses no measured value. The valence edge of 4H-SiC is its bulk's, at the layer's middle in the clean stack, in each functional's own bands, and a crystal's includes spin–orbit coupling. Its distance from this cell's last filled level is our DFT code's, with r²SCAN's for PBEsol. A measurement from the Fermi level is higher by that level's height over the edge. Against measurements, this study's HSE06 values (r²SCAN's at metals) were off on average by 0.32 eV (28.4%) in 55 shifts of atoms at interfaces or defects (with the right sign in 50 of the 51 of 0.3 eV or more), 0.33 eV (12.1%) in 16 shifts between layers (with the right sign in 16 of the 16 of 0.3 eV or more) and 0.42 eV (42% of a typical shift of 1 eV) in 38 lines counted from another element's or from a metal's Fermi level. Our marks are 25% with nine right signs in ten for each of the first two groups, and 0.5 eV for the third. By those, the first misses. Without GeO₂'s values, whose miss led us to change Ge's PAW file, the first group was 0.29 eV (26.6%) off, and the first misses. 49 more measured values have no calculated one. A measured peak's assignment to a bonding is itself often inferred, and some were measured on another shell, as Ga's and Ge's 3d. Of the shifts in the first two groups, Si's 36 were 0.20 eV (10.8%) off. As a test of the frozen core, HSE06's shifts between gas molecules were set against all-electron ΔSCF in PySCF: Si 2p was, on average over 5 shifts, 0.26 eV (12%) too large. Each value is one atom's, in one small model, and atoms of one bonding differ by a few tenths of an eV in a glass. The core is frozen but for the hole."], "members": [{"member": "a dangling bond on C, backed by three Si (built at H161), 0.7 Å into the 4H-SiC from interface 1: Si155, 1.8 Å from the defect's centre, with bonds to two C, one N and one O", "HSE06": -1.1, "r²SCAN": -1.09, "PBEsol": -1.01}, {"member": "a dangling bond on C, backed by three Si (built at H163), 0.7 Å into the 4H-SiC from interface 2: Si15, 1.8 Å from the defect's centre, with bonds to two C, one N and one O", "HSE06": -1.1, "r²SCAN": -1.09, "PBEsol": -1.01}, {"member": "a dangling bond on Si, backed by two C and one N (built at H162), 0.4 Å into the 4H-SiC from interface 1: Si157, 0.0 Å from the defect's centre, with bonds to two C and one N", "HSE06": -2.1, "r²SCAN": -2.12, "PBEsol": -1.88}, {"member": "a dangling bond on Si, backed by two C and one N (built at H164), 0.4 Å into the 4H-SiC from interface 2: Si1, 0.0 Å from the defect's centre, with bonds to two C and one N", "HSE06": -2.06, "r²SCAN": -2.09, "PBEsol": -1.83}], "agreement": {"margin": 0.1, "all methods": {"on_each_member's_sign": {"agree": 4, "disagree": 0}, "on_each_pair's_order": {"agree": 4, "disagree": 0, "too_close_to_tell": 2}}, "r²SCAN against HSE06": {"on_each_member's_sign": {"agree": 4, "disagree": 0}, "on_each_pair's_order": {"agree": 4, "disagree": 0, "too_close_to_tell": 2}, "mean_difference": -0.0075, "mean_absolute_difference_as_percent_of_the_mean_size": 1.1, "mean_absolute_difference_in_changes_between_members_as_percent_of_their_mean_size": 3.8}, "PBEsol against HSE06": {"on_each_member's_sign": {"agree": 4, "disagree": 0}, "on_each_pair's_order": {"agree": 4, "disagree": 0, "too_close_to_tell": 2}, "mean_difference": 0.158, "mean_absolute_difference_as_percent_of_the_mean_size": 9.9, "mean_absolute_difference_in_changes_between_members_as_percent_of_their_mean_size": 13.9}}}, {"quantity": "the change that the defect makes in an atom's Si 2p binding energy, in eV, with the defect in charge 0", "methods_and_checks": ["XPS binding energies by ΔSCF in VASP 6.6.1, with plane waves to 420 eV and PAW potentials, in the screened hybrid HSE06, the meta-GGA r²SCAN and the GGA PBEsol, each self-consistent. A binding energy is the total energy with one core electron taken from one atom, less the ground state's, with the atoms held. The valence electrons relax about the hole. The hole is spherical and has no spin, and the other core electrons are frozen, so there are no multiplets, spin–orbit splittings, satellites or widths. The structures were relaxed beforehand in our DFT code's HSE06. The runs have the one k-point (¼, ¼, ¼). The electron leaves the cell, and the hole's periodic images are removed by this study's own solution of Komsa and Pasquarello's model, with the layers' calculated optical permittivities. That leaves a lone hole at its nearest interface, with the thick layer on each side going on for ever, and with any layer of under 8.5 Å between them as it is. No layer has free carriers. The defect has the lowest form that a search found near its site, from starts that were built by rule or proposed by learned potentials. It's named as it was built, and its bonds show what it became. Only a few of the added and near atoms have a hole. Most near ones were picked for a bond to an added atom or for the largest change of their potential in our DFT code, so they aren't typical. Each charge has the spin that a search for lower electronic states found in our DFT code, and keeps it with the hole. Of the charges that stayed at the defect, those given are up to three that HSE06 has lowest as the Fermi level crosses the gap of 4H-SiC, with the one at its top, and the neutral one of a bare O vacancy. None under −4 was tried, and those over +4 only for some impurities and added protons. The defect's own images are removed by that model too, with static permittivities, and its cell is lined up with the clean stack at the far atoms. Each binding energy is calculated as a difference from the same line in a gas, and put on an absolute scale by the measured Si 2p at 107.3 eV in SiH₄ (as given in Ozaki, arXiv:1607.05544, 2016). A shift uses no measured value. The valence edge of 4H-SiC is its bulk's, at the layer's middle in the clean stack, in each functional's own bands, and a crystal's includes spin–orbit coupling. Its distance from this cell's last filled level is our DFT code's, with r²SCAN's for PBEsol. A measurement from the Fermi level is higher by that level's height over the edge. Against measurements, this study's HSE06 values (r²SCAN's at metals) were off on average by 0.32 eV (28.4%) in 55 shifts of atoms at interfaces or defects (with the right sign in 50 of the 51 of 0.3 eV or more), 0.33 eV (12.1%) in 16 shifts between layers (with the right sign in 16 of the 16 of 0.3 eV or more) and 0.42 eV (42% of a typical shift of 1 eV) in 38 lines counted from another element's or from a metal's Fermi level. Our marks are 25% with nine right signs in ten for each of the first two groups, and 0.5 eV for the third. By those, the first misses. Without GeO₂'s values, whose miss led us to change Ge's PAW file, the first group was 0.29 eV (26.6%) off, and the first misses. 49 more measured values have no calculated one. A measured peak's assignment to a bonding is itself often inferred, and some were measured on another shell, as Ga's and Ge's 3d. Of the shifts in the first two groups, Si's 36 were 0.20 eV (10.8%) off. As a test of the frozen core, HSE06's shifts between gas molecules were set against all-electron ΔSCF in PySCF: Si 2p was, on average over 5 shifts, 0.26 eV (12%) too large. Each value is one atom's, in one small model, and atoms of one bonding differ by a few tenths of an eV in a glass. The core is frozen but for the hole."], "members": [{"member": "a dangling bond on C, backed by three Si (built at H161), 0.8 Å into the 4H-SiC from interface 1: Si155, 1.8 Å from the defect's centre, with bonds to two C, one N and one O", "HSE06": -0.03, "r²SCAN": -0.07}, {"member": "a dangling bond on C, backed by three Si (built at H163), 0.8 Å into the 4H-SiC from interface 2: Si15, 1.9 Å from the defect's centre, with bonds to two C, one N and one O", "HSE06": -0.01, "r²SCAN": -0.04}], "agreement": {"margin": 0.1, "r²SCAN against HSE06": {"on_each_member's_sign": {"agree": 0, "disagree": 0, "too_close_to_tell": 2}, "on_each_pair's_order": {"agree": 0, "disagree": 0, "too_close_to_tell": 1}, "mean_difference": -0.035, "mean_absolute_difference_as_percent_of_the_mean_size": null, "mean_absolute_difference_in_changes_between_members_as_percent_of_their_mean_size": null}}}, {"quantity": "the change that the defect makes in an atom's N 1s binding energy, in eV, with the defect in charge −1", "methods_and_checks": ["XPS binding energies by ΔSCF in VASP 6.6.1, with plane waves to 420 eV and PAW potentials, in the screened hybrid HSE06, the meta-GGA r²SCAN and the GGA PBEsol, each self-consistent. A binding energy is the total energy with one core electron taken from one atom, less the ground state's, with the atoms held. The valence electrons relax about the hole. The hole is spherical and has no spin, and the other core electrons are frozen, so there are no multiplets, spin–orbit splittings, satellites or widths. The structures were relaxed beforehand in our DFT code's HSE06. The runs have the one k-point (¼, ¼, ¼). The electron leaves the cell, and the hole's periodic images are removed by this study's own solution of Komsa and Pasquarello's model, with the layers' calculated optical permittivities. That leaves a lone hole at its nearest interface, with the thick layer on each side going on for ever, and with any layer of under 8.5 Å between them as it is. No layer has free carriers. The defect has the lowest form that a search found near its site, from starts that were built by rule or proposed by learned potentials. It's named as it was built, and its bonds show what it became. Only a few of the added and near atoms have a hole. Most near ones were picked for a bond to an added atom or for the largest change of their potential in our DFT code, so they aren't typical. Each charge has the spin that a search for lower electronic states found in our DFT code, and keeps it with the hole. Of the charges that stayed at the defect, those given are up to three that HSE06 has lowest as the Fermi level crosses the gap of 4H-SiC, with the one at its top, and the neutral one of a bare O vacancy. None under −4 was tried, and those over +4 only for some impurities and added protons. The defect's own images are removed by that model too, with static permittivities, and its cell is lined up with the clean stack at the far atoms. Each binding energy is calculated as a difference from the same line in a gas, and put on an absolute scale by the measured N 1s at 405.56 eV in NH₃ (as given in Huang, J. Chem. Theory Comput., 20, 7990, 2024). A shift uses no measured value. The valence edge of 4H-SiC is its bulk's, at the layer's middle in the clean stack, in each functional's own bands, and a crystal's includes spin–orbit coupling. Its distance from this cell's last filled level is our DFT code's, with r²SCAN's for PBEsol. A measurement from the Fermi level is higher by that level's height over the edge. Against measurements, this study's HSE06 values (r²SCAN's at metals) were off on average by 0.32 eV (28.4%) in 55 shifts of atoms at interfaces or defects (with the right sign in 50 of the 51 of 0.3 eV or more), 0.33 eV (12.1%) in 16 shifts between layers (with the right sign in 16 of the 16 of 0.3 eV or more) and 0.42 eV (42% of a typical shift of 1 eV) in 38 lines counted from another element's or from a metal's Fermi level. Our marks are 25% with nine right signs in ten for each of the first two groups, and 0.5 eV for the third. By those, the first misses. Without GeO₂'s values, whose miss led us to change Ge's PAW file, the first group was 0.29 eV (26.6%) off, and the first misses. 49 more measured values have no calculated one. A measured peak's assignment to a bonding is itself often inferred, and some were measured on another shell, as Ga's and Ge's 3d. As a test of the frozen core, HSE06's shifts between gas molecules were set against all-electron ΔSCF in PySCF: N 1s was, on average over 5 shifts, 0.07 eV (2%) off. Each value is one atom's, in one small model, and atoms of one bonding differ by a few tenths of an eV in a glass. The core is frozen but for the hole."], "members": [{"member": "a dangling bond on Si, backed by two C and one N (built at H162), 0.4 Å into the 4H-SiC from interface 1: N148, 1.9 Å from the defect's centre, with bonds to three Si", "HSE06": -1.24, "r²SCAN": -1.21, "PBEsol": -1.12}, {"member": "a dangling bond on Si, backed by two C and one N (built at H164), 0.4 Å into the 4H-SiC from interface 2: N2, 1.9 Å from the defect's centre, with bonds to three Si", "HSE06": -1.22, "r²SCAN": -1.2, "PBEsol": -1.1}], "agreement": {"margin": 0.1, "all methods": {"on_each_member's_sign": {"agree": 2, "disagree": 0}, "on_each_pair's_order": {"agree": 0, "disagree": 0, "too_close_to_tell": 1}}, "r²SCAN against HSE06": {"on_each_member's_sign": {"agree": 2, "disagree": 0}, "on_each_pair's_order": {"agree": 0, "disagree": 0, "too_close_to_tell": 1}, "mean_difference": 0.025, "mean_absolute_difference_as_percent_of_the_mean_size": 2.0, "mean_absolute_difference_in_changes_between_members_as_percent_of_their_mean_size": null}, "PBEsol against HSE06": {"on_each_member's_sign": {"agree": 2, "disagree": 0}, "on_each_pair's_order": {"agree": 0, "disagree": 0, "too_close_to_tell": 1}, "mean_difference": 0.12, "mean_absolute_difference_as_percent_of_the_mean_size": 9.8, "mean_absolute_difference_in_changes_between_members_as_percent_of_their_mean_size": null}}}, {"quantity": "the change that the defect makes in an atom's N 1s binding energy, in eV, with the defect in charge 0", "methods_and_checks": ["XPS binding energies by ΔSCF in VASP 6.6.1, with plane waves to 420 eV and PAW potentials, in the screened hybrid HSE06, the meta-GGA r²SCAN and the GGA PBEsol, each self-consistent. A binding energy is the total energy with one core electron taken from one atom, less the ground state's, with the atoms held. The valence electrons relax about the hole. The hole is spherical and has no spin, and the other core electrons are frozen, so there are no multiplets, spin–orbit splittings, satellites or widths. The structures were relaxed beforehand in our DFT code's HSE06. The runs have the one k-point (¼, ¼, ¼). The electron leaves the cell, and the hole's periodic images are removed by this study's own solution of Komsa and Pasquarello's model, with the layers' calculated optical permittivities. That leaves a lone hole at its nearest interface, with the thick layer on each side going on for ever, and with any layer of under 8.5 Å between them as it is. No layer has free carriers. The defect has the lowest form that a search found near its site, from starts that were built by rule or proposed by learned potentials. It's named as it was built, and its bonds show what it became. Only a few of the added and near atoms have a hole. Most near ones were picked for a bond to an added atom or for the largest change of their potential in our DFT code, so they aren't typical. Each charge has the spin that a search for lower electronic states found in our DFT code, and keeps it with the hole. Of the charges that stayed at the defect, those given are up to three that HSE06 has lowest as the Fermi level crosses the gap of 4H-SiC, with the one at its top, and the neutral one of a bare O vacancy. None under −4 was tried, and those over +4 only for some impurities and added protons. The defect's own images are removed by that model too, with static permittivities, and its cell is lined up with the clean stack at the far atoms. Each binding energy is calculated as a difference from the same line in a gas, and put on an absolute scale by the measured N 1s at 405.56 eV in NH₃ (as given in Huang, J. Chem. Theory Comput., 20, 7990, 2024). A shift uses no measured value. The valence edge of 4H-SiC is its bulk's, at the layer's middle in the clean stack, in each functional's own bands, and a crystal's includes spin–orbit coupling. Its distance from this cell's last filled level is our DFT code's, with r²SCAN's for PBEsol. A measurement from the Fermi level is higher by that level's height over the edge. Against measurements, this study's HSE06 values (r²SCAN's at metals) were off on average by 0.32 eV (28.4%) in 55 shifts of atoms at interfaces or defects (with the right sign in 50 of the 51 of 0.3 eV or more), 0.33 eV (12.1%) in 16 shifts between layers (with the right sign in 16 of the 16 of 0.3 eV or more) and 0.42 eV (42% of a typical shift of 1 eV) in 38 lines counted from another element's or from a metal's Fermi level. Our marks are 25% with nine right signs in ten for each of the first two groups, and 0.5 eV for the third. By those, the first misses. Without GeO₂'s values, whose miss led us to change Ge's PAW file, the first group was 0.29 eV (26.6%) off, and the first misses. 49 more measured values have no calculated one. A measured peak's assignment to a bonding is itself often inferred, and some were measured on another shell, as Ga's and Ge's 3d. As a test of the frozen core, HSE06's shifts between gas molecules were set against all-electron ΔSCF in PySCF: N 1s was, on average over 5 shifts, 0.07 eV (2%) off. Each value is one atom's, in one small model, and atoms of one bonding differ by a few tenths of an eV in a glass. The core is frozen but for the hole."], "members": [{"member": "a dangling bond on Si, backed by two C and one N (built at H162), 0.7 Å into the 4H-SiC from interface 1: N148, 1.8 Å from the defect's centre, with bonds to three Si", "HSE06": -0.03, "r²SCAN": -0.03, "PBEsol": -0.02}, {"member": "a dangling bond on Si, backed by two C and one N (built at H164), 0.7 Å into the 4H-SiC from interface 2: N2, 1.8 Å from the defect's centre, with bonds to three Si", "HSE06": -0.02, "r²SCAN": -0.03, "PBEsol": -0.02}], "agreement": {"margin": 0.1, "all methods": {"on_each_member's_sign": {"agree": 0, "disagree": 0, "too_close_to_tell": 2}, "on_each_pair's_order": {"agree": 0, "disagree": 0, "too_close_to_tell": 1}}, "r²SCAN against HSE06": {"on_each_member's_sign": {"agree": 0, "disagree": 0, "too_close_to_tell": 2}, "on_each_pair's_order": {"agree": 0, "disagree": 0, "too_close_to_tell": 1}, "mean_difference": -0.005, "mean_absolute_difference_as_percent_of_the_mean_size": null, "mean_absolute_difference_in_changes_between_members_as_percent_of_their_mean_size": null}, "PBEsol against HSE06": {"on_each_member's_sign": {"agree": 0, "disagree": 0, "too_close_to_tell": 2}, "on_each_pair's_order": {"agree": 0, "disagree": 0, "too_close_to_tell": 1}, "mean_difference": 0.005, "mean_absolute_difference_as_percent_of_the_mean_size": null, "mean_absolute_difference_in_changes_between_members_as_percent_of_their_mean_size": null}}}, {"quantity": "the change that the defect makes in an atom's N 1s binding energy, in eV, with the defect in charge +1", "methods_and_checks": ["XPS binding energies by ΔSCF in VASP 6.6.1, with plane waves to 420 eV and PAW potentials, in the screened hybrid HSE06, the meta-GGA r²SCAN and the GGA PBEsol, each self-consistent. A binding energy is the total energy with one core electron taken from one atom, less the ground state's, with the atoms held. The valence electrons relax about the hole. The hole is spherical and has no spin, and the other core electrons are frozen, so there are no multiplets, spin–orbit splittings, satellites or widths. The structures were relaxed beforehand in our DFT code's HSE06. The runs have the one k-point (¼, ¼, ¼). The electron leaves the cell, and the hole's periodic images are removed by this study's own solution of Komsa and Pasquarello's model, with the layers' calculated optical permittivities. That leaves a lone hole at its nearest interface, with the thick layer on each side going on for ever, and with any layer of under 8.5 Å between them as it is. No layer has free carriers. The defect has the lowest form that a search found near its site, from starts that were built by rule or proposed by learned potentials. It's named as it was built, and its bonds show what it became. Only a few of the added and near atoms have a hole. Most near ones were picked for a bond to an added atom or for the largest change of their potential in our DFT code, so they aren't typical. Each charge has the spin that a search for lower electronic states found in our DFT code, and keeps it with the hole. Of the charges that stayed at the defect, those given are up to three that HSE06 has lowest as the Fermi level crosses the gap of 4H-SiC, with the one at its top, and the neutral one of a bare O vacancy. None under −4 was tried, and those over +4 only for some impurities and added protons. The defect's own images are removed by that model too, with static permittivities, and its cell is lined up with the clean stack at the far atoms. Each binding energy is calculated as a difference from the same line in a gas, and put on an absolute scale by the measured N 1s at 405.56 eV in NH₃ (as given in Huang, J. Chem. Theory Comput., 20, 7990, 2024). A shift uses no measured value. The valence edge of 4H-SiC is its bulk's, at the layer's middle in the clean stack, in each functional's own bands, and a crystal's includes spin–orbit coupling. Its distance from this cell's last filled level is our DFT code's, with r²SCAN's for PBEsol. A measurement from the Fermi level is higher by that level's height over the edge. Against measurements, this study's HSE06 values (r²SCAN's at metals) were off on average by 0.32 eV (28.4%) in 55 shifts of atoms at interfaces or defects (with the right sign in 50 of the 51 of 0.3 eV or more), 0.33 eV (12.1%) in 16 shifts between layers (with the right sign in 16 of the 16 of 0.3 eV or more) and 0.42 eV (42% of a typical shift of 1 eV) in 38 lines counted from another element's or from a metal's Fermi level. Our marks are 25% with nine right signs in ten for each of the first two groups, and 0.5 eV for the third. By those, the first misses. Without GeO₂'s values, whose miss led us to change Ge's PAW file, the first group was 0.29 eV (26.6%) off, and the first misses. 49 more measured values have no calculated one. A measured peak's assignment to a bonding is itself often inferred, and some were measured on another shell, as Ga's and Ge's 3d. As a test of the frozen core, HSE06's shifts between gas molecules were set against all-electron ΔSCF in PySCF: N 1s was, on average over 5 shifts, 0.07 eV (2%) off. Each value is one atom's, in one small model, and atoms of one bonding differ by a few tenths of an eV in a glass. The core is frozen but for the hole."], "members": [{"member": "a dangling bond on Si, backed by two C and one N (built at H162), 0.9 Å into the 4H-SiC from interface 1: N148, 1.7 Å from the defect's centre, with bonds to three Si", "HSE06": 1.11, "r²SCAN": 1.05, "PBEsol": 0.96}, {"member": "a dangling bond on Si, backed by two C and one N (built at H164), 0.9 Å into the 4H-SiC from interface 2: N2, 1.7 Å from the defect's centre, with bonds to three Si", "HSE06": 1.11, "r²SCAN": 1.05, "PBEsol": 0.96}], "agreement": {"margin": 0.1, "all methods": {"on_each_member's_sign": {"agree": 2, "disagree": 0}, "on_each_pair's_order": {"agree": 0, "disagree": 0, "too_close_to_tell": 1}}, "r²SCAN against HSE06": {"on_each_member's_sign": {"agree": 2, "disagree": 0}, "on_each_pair's_order": {"agree": 0, "disagree": 0, "too_close_to_tell": 1}, "mean_difference": -0.06, "mean_absolute_difference_as_percent_of_the_mean_size": 5.4, "mean_absolute_difference_in_changes_between_members_as_percent_of_their_mean_size": null}, "PBEsol against HSE06": {"on_each_member's_sign": {"agree": 2, "disagree": 0}, "on_each_pair's_order": {"agree": 0, "disagree": 0, "too_close_to_tell": 1}, "mean_difference": -0.15, "mean_absolute_difference_as_percent_of_the_mean_size": 13.5, "mean_absolute_difference_in_changes_between_members_as_percent_of_their_mean_size": null}}}]}